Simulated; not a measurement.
{"formula": "Zr10In3Sb3", "space_group": "P-62m", "property": "Bader charges", "method": {"name": "r²SCAN, with Bader's analysis of the density", "program": "our DFT code", "known_error": "In our tests on over 100 crystals, our DFT code's and VASP's mean charges of an element differed by 0.01 e in the median, and by about 0.3 e at most, in perchlorates, where our DFT code's match a calculation with all the electrons."}, "notes": ["Sites are numbered by element in the order of the structure's list, and are given only where an element's atoms differ by 0.05 e or more.", "A Bader charge is not an oxidation state: in a salt it's usually smaller, and in an alloy it also counts how the atoms share the space.", "Our own script averages the atoms' charges, and gives any maximum of the density on a bond between two like atoms of a non-metal or metalloid to those atoms.", "Electrons between the atoms, as in an electride, count as an atom's unless the density has a maximum there.", "The values leave out spin–orbit coupling."], "values": {"mean_charges_e": {"Zr": 1.03, "In": -1.63, "Sb": -1.8}, "charges_of_unlike_sites_e": {"Zr1": 1.09, "Zr2": 1.02, "Zr3": 0.99}, "mean_basin_volumes_Å3": {"Zr": 18.6, "In": 28.2, "Sb": 30.7}}, "structure": {"cell": {"a": 8.512, "c": 5.782}, "sites": [["Zr", "3f", 0.2483, 0, 0], ["Zr", "3g", 0.753, 0, 0.5], ["Zr", "4h", "1/3", "2/3", 0.2494], ["In", "3f", 0.6093, 0, 0], ["Sb", "3g", 0.3917, 0, 0.5]], "relaxed_in": "r²SCAN", "starting_structure": "a calculated one, made by putting other elements into a structure from the Materials Project or the Crystallography Open Database and relaxing it with the learned potential PET-OMat"}, "ground_state": {"method": "r²SCAN", "program": "our DFT code", "energy_above_hull_meV_per_atom": 4, "magnetic_order": "none"}, "run_times": {"this_property": ["Our DFT code, r²SCAN single point with Bader charges (16 atoms, 324 k-points): 68 s on 4 vCPUs (AMD EPYC)."]}}